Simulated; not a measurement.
{"formula": "BiAlF6", "space_group": "R-3", "property": "effective masses", "method": {"name": "r²SCAN without spin–orbit coupling or phonons, as the bare bands' conductivity masses, averaged over each edge's carriers at 300 K", "program": "The DFT code and BoltzTraP2 26.3.1"}, "notes": ["A carrier's mass is the harmonic mean over directions.", "The distance to the next band is the least at one k-point, among the states within 0.1 eV of the edge.", "Spin–orbit coupling on its heavy atoms can change the masses markedly.", "Coordinates of k are in the reciprocal axes of the conventional cell.", "The remaining notes are on the crystal's structure and ground state.", "Without spin–orbit coupling, the gap in r²SCAN of a compound of Pb, Bi or Po can be far wider than the real one, as it is in PbTe and Bi₂Te₃.", "With spin–orbit coupling a gap in r²SCAN is usually too narrow, so it needn't be nearer the real one than the gap without."], "caution": "Some of these results are doubtful; see the notes after them.", "structure": {"cell": {"a": 5.199, "c": 14.19}, "sites": [["Bi", "3a", 0, 0, 0], ["Al", "3b", 0, 0, 0.5], ["F", "18f", 0.0044, 0.2856, 0.5739]], "relaxed_in": "r²SCAN", "starting_structure": "a calculated one from the Alexandria database"}, "values": {"electron_mass_mₑ": 1.0, "electron_masses_by_direction_mₑ": {"in the ab plane": 0.92, "along c": 1.3}, "electron_density_of_states_mass_mₑ": 1.0, "effective_density_of_conduction_states_at_300_K_per_cm3": 2.6e+19, "conduction_bottom_at": "zone-boundary point k = (0, 0, 1.5)", "distance_to_the_next_conduction_band_eV": 1.13, "hole_mass_mₑ": 8.3, "hole_masses_by_direction_mₑ": {"in the ab plane": 16, "along c": 4.3}, "hole_density_of_states_mass_mₑ": 10, "effective_density_of_valence_states_at_300_K_per_cm3": 8.2e+20, "valence_top_at": "zone-boundary point k = (0, 0, 1.5)", "distance_to_the_next_valence_band_eV": 1.08}, "ground_state": {"method": "r²SCAN", "program": "dft", "energy_above_hull_meV_per_atom": 52, "magnetic_order": "none"}, "notes_on_the_results": {"on_the_method": {"known_error": "We have no test on bands as narrow as its holes', whose masses depend strongly on the functional, and whose real carriers often hop as small polarons."}}, "run_times": {"this_property": ["r²SCAN single point with band energies, 2 runs (8 atoms, 98 k-points): 6 s (bands at 78 k-points) and 8 s (bands at 94 k-points) on 4 vCPUs (AMD EPYC).", "r²SCAN single point with band energies, 3 runs (8 atoms, 98 k-points): from 7 s (bands at 285 k-points) to 8 s (bands at 320 k-points) on 16 vCPUs (AMD EPYC), summing to 23 s.", "BoltzTraP2, band interpolation and Boltzmann transport (8 atoms, 2 bands, 425 irreducible k-points): 7 s on 4 vCPUs (AMD EPYC).", "Together these used 7.5 vCPU-minutes."]}}